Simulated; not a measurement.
{"formula": "Cu6Zn3Sn3Se4S8", "space_group": "Cm", "property": "surface energy and band edges", "of": {"face": "(0 1 0)", "terminations": ["Cu2S2 (out of Cu6S6), with Zn3Sn3Se4S2 at 1.94 Å beneath it as cut", "Cu4S4 (out of Cu6S6), with Zn3Sn3Se4S2 at 1.94 Å beneath it as cut"]}, "method": {"name": "r²SCAN on a slab, with HSE06 for the band edges that are marked so", "program": "dft", "known_error": "In our tests on ten faces, ionisation energies were on average 0.4 eV off in HSE06 and 0.8 in r²SCAN, and up to 1.1 and 1.7 too low (MgO), and seven faces' affinities 0.3 and 0.4 eV off on average, and up to 0.9 and 1.2; the surface energy is untested."}, "notes": ["The band edges given are the crystal's own.", "The surface stress is rough: in our test on one face of a metal, it went from 0.8 to 1.9 N/m with the mesh and the thickness.", "The cut isn't flat, but goes round some atoms.", "The cut breaks 3.1 Cu–Se (2.42 to 2.44 Å), 2.3 Sn–S (2.46 Å), 2.3 Zn–S (2.35 to 2.36 Å) and 1.5 Cu–S (2.29 Å) bonds per nm², for the two new faces together.", "The slab's two sides differ, so its energy and stress are their means, and any pair of numbers is in the order of the terminations.", "The slab is bare and stoichiometric. A learned potential (PET-OMat) chose its cut and starting positions, from which r²SCAN relaxed it, with its middle held. A reconstruction may have been missed.", "The values leave out spin–orbit coupling.", "The remaining notes are on the crystal's structure and ground state.", "r²SCAN puts Cu's and Ag's filled d levels too high, so such a compound's gap is typically 0.6 to 1.1 eV too narrow, and can close."], "caution": "Some of these results are doubtful; see the notes after them.", "structure": {"cell": {"a": 7.799, "b": 7.742, "c": 17.033, "beta": 103.3}, "sites": [["Cu", "4b", 0, 0.2345, 0], ["Cu", "4b", 0.1628, 0.2498, 0.3289], ["Cu", "4b", 0.3354, 0.2361, 0.6698], ["Zn", "2a", 0.1785, 0, 0.8422], ["Zn", "2a", 0.507, 0, 0.5133], ["Zn", "2a", 0.8412, 0, 0.1723], ["Sn", "2a", 0.0023, 0, 0.5086], ["Sn", "2a", 0.3323, 0, 0.1702], ["Sn", "2a", 0.6662, 0, 0.8401], ["Se", "2a", 0.2189, 0, 0.4168], ["Se", "2a", 0.5495, 0, 0.0791], ["Se", "2a", 0.695, 0, 0.4161], ["Se", "2a", 0.8852, 0, 0.7499], ["S", "2a", 0.0335, 0, 0.084], ["S", "2a", 0.3686, 0, 0.7529], ["S", "4b", 0.0493, 0.2551, 0.5973], ["S", "4b", 0.2141, 0.2437, 0.9275], ["S", "4b", 0.3772, 0.2565, 0.2578]], "relaxed_in": "r²SCAN", "starting_structure": "a calculated one from the Materials Project", "slab": {"atoms": 120, "thickness_A": 19.4, "surface_cell": {"a": 7.8, "b": 17.03, "gamma": 103.2}}}, "values": {"mean_surface_energy_J_per_m2": 0.47, "ionisation_energy_eV": [5.34, 5.41], "electron_affinity_eV": [5.15, 5.22], "ionisation_energy_hse06_eV": [5.65, 5.81], "electron_affinity_hse06_eV": [4.72, 4.88], "work_function_eV": [5.44, 5.51], "mean_tensile_surface_stress_averaged_over_directions_N_per_m": 0.5, "outer_atoms_move_out_from_slab_middle_A": [{"Cu": {"least": -0.62, "greatest": -0.51}, "S": -0.11}, {"Cu": -0.49, "S": {"least": -0.06, "greatest": 0.04}}]}, "ground_state": {"method": "r²SCAN", "program": "dft", "energy_above_hull_meV_per_atom": 18, "magnetic_order": "none"}, "notes_on_the_results": {"notes": ["The slab has no gap, because its faces have states of their own or charge passes between them. Moments or a larger reconstruction could open a gap and lower the energy.", "In the slab's middle the Fermi level lies 0.1 eV under the crystal's gap. In a thick crystal, charge would pass between the face and the inside and bend the bands, so the ionisation energy and the affinity may be too low by about as much.", "HSE06 was run on a mesh that is coarse for a slab with no gap, so its band edges are less sure.", "Another cut of this face gives 0.5 J/m², as the mean of its two sides.", "The remaining notes are on the crystal's structure and ground state.", "The ground state's band edges weren't searched for again with spin–orbit coupling, so its gap with that may be too wide."]}, "run_times": {"this_property": ["The learned potential PET-OMat, first guess at the structure, which DFT may not use (24 atoms): 11 s on 4 vCPUs (AMD EPYC).", "The learned potential PET-OMat, screening and relaxations of candidate slabs, 7 runs: from 64 s (at most 128 atoms, 1 face) to 5.0 min (at most 128 atoms, 15 faces) on 16 vCPUs (AMD EPYC), summing to 15 min.", "r²SCAN single point, 42 runs: from 31 s (24 atoms, 72 k-points) to 12 min (120 atoms, 28 k-points, cell with vacuum) on 16 vCPUs (AMD EPYC), summing to 3.0 h.", "r²SCAN relaxation in a fixed cell, 12 runs (cell with vacuum): from 95 s (72 atoms, 6 k-points, 5 steps) to 18 min (120 atoms, 15 k-points, 6 steps) on 16 vCPUs, summing to 72 min.", "HSE06 single point with band energies (24 atoms, 48 k-points, bands at 1 k-point): 65 s on 32 vCPUs (AMD EPYC).", "HSE06 single point (24 atoms, 48 k-points): 5.1 min on 32 vCPUs (AMD EPYC).", "HSE06 single point with band energies (24 atoms, 48 k-points, bands at 5 k-points): 2.1 min on 32 vCPUs (AMD EPYC).", "r²SCAN single point with band energies (24 atoms, 48 k-points, bands at 1 k-point): 22 s on 16 vCPUs (AMD EPYC).", "HSE06 single point, 4 runs (72 atoms, cell with vacuum): from 15 min (6 k-points) to 18 min (9 k-points) on 16 vCPUs (AMD EPYC), summing to 65 min.", "Together these used 93 vCPU-hours.", "These runs were for 9 cuts of its faces together."]}}